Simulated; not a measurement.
{"formula": "IrAgZn4", "space_group": "C2/m", "property": "plasma frequency and Fermi velocity", "method": {"name": "r²SCAN", "program": "The DFT code and BoltzTraP2 26.3.1", "known_error": "In our tests on 28 metals, its plasma frequencies missed the measured ones by 13% in the median and were mostly too high, most of all in the magnets Fe and FeSn, at 1.7 and 2.6 times the measured."}, "notes": ["BoltzTraP2 interpolated the bands from 614 irreducible k-points. The sums over the Fermi surface are at 300 K, without spin–orbit coupling. The plasma frequency is Drude's, unscreened. All electrons are taken to have one mean free path λ, which isn't calculated. Correlations that make electrons heavier are left out."], "values": {"plasma_frequency_eV": 6.28, "rms_fermi_velocity_1e5_m_per_s": 8.68, "resistivity_times_mean_free_path_1e-16_ohm_m2": 11.2, "lowest_plasma_frequency_eV": 5.75, "highest_plasma_frequency_eV": 6.74, "resistivity_times_mean_free_path_along_best_axis_1e-16_ohm_m2": 9.91, "resistivity_times_mean_free_path_along_worst_axis_1e-16_ohm_m2": 12.7}, "structure": {"cell": {"a": 9.164, "b": 2.912, "c": 6.987, "beta": 112.37}, "sites": [["Ir", "2a", 0, 0, 0], ["Ag", "2c", 0, 0, 0.5], ["Zn", "4i", 0.332, 0, 0.6803], ["Zn", "4i", 0.335, 0, 0.1548]], "relaxed_in": "r²SCAN", "starting_structure": "a calculated one from the Alexandria database"}, "ground_state": {"method": "r²SCAN", "program": "dft", "energy_above_hull_meV_per_atom": 83, "magnetic_order": "none"}, "notes_on_the_results": {"notes": ["The plasma frequency is 6.74 eV at 20° from the normal to the bc plane, 6.29 at 20° from c and 5.75 along b, with a root mean square of 6.28. On their own k-mesh, these sums have 0.29 states per eV and atom at the Fermi level.", "The resistivity times λ is 9.91 × 10⁻¹⁶ Ω m² at 2° from [101], 11.4 at 18° from [10−1] and 12.7 along b, with a harmonic mean of 11.2."]}, "run_times": {"this_property": ["r²SCAN single point with band energies (6 atoms, 588 k-points, bands at 238 k-points): 26 s on 4 vCPUs (AMD EPYC).", "r²SCAN single point with band energies, 2 runs (6 atoms, 588 k-points): 9 s (bands at 614 k-points) and 10 s (bands at 320 k-points) on 16 vCPUs (AMD EPYC).", "BoltzTraP2, band interpolation and Boltzmann transport, 2 runs (6 atoms, 4 bands): 13 s (238 irreducible k-points) and 13 s (614 irreducible k-points) on 4 vCPUs (AMD EPYC).", "Together these used 8.5 vCPU-minutes."]}}